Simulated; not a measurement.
{"formula": "CuAuAl", "space_group": "Ama2", "property": "Bader charges", "method": {"name": "r²SCAN, with Bader's analysis of the density", "program": "our DFT code", "known_error": "In our tests on over 100 crystals, our DFT code's and VASP's mean charges of an element differed by 0.01 e in the median, and by about 0.3 e at most, in perchlorates, where our DFT code's match a calculation with all the electrons."}, "notes": ["A Bader charge is not an oxidation state: in a salt it's usually smaller, and in an alloy it also counts how the atoms share the space.", "Our own script averages the atoms' charges, and gives any maximum of the density on a bond between two like atoms of a non-metal or metalloid to those atoms.", "Electrons between the atoms, as in an electride, count as an atom's unless the density has a maximum there.", "The values leave out spin–orbit coupling."], "structure": {"cell": {"a": 4.507, "b": 4.635, "c": 8.249}, "sites": [["Cu", "4b", 0.25, 0.2025, 0], ["Au", "4b", 0.25, 0.2144, 0.3236], ["Al", "4b", 0.25, 0.2072, 0.6523]], "relaxed_in": "r²SCAN", "starting_structure": "a calculated one from the Alexandria database"}, "values": {"mean_charges_e": {"Cu": -0.27, "Au": -1.54, "Al": 1.81}, "mean_basin_volumes_Å3": {"Cu": 13.5, "Au": 22.7, "Al": 6.9}}, "ground_state": {"method": "r²SCAN", "program": "our DFT code", "energy_above_hull_meV_per_atom": 9, "magnetic_order": "none"}, "run_times": {"this_property": ["Our DFT code, r²SCAN single point with Bader charges (6 atoms, 1,024 k-points): 36 s on 4 vCPUs (AMD EPYC)."]}}